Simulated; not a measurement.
{"formula": "CaPtAuSb2", "space_group": "P2_1/m", "property": "relaxed structure and formation energy", "method": {"name": "r²SCAN", "program": "our DFT code", "known_error": "On compounds other than oxides and halides in our tests, it missed measured formation enthalpies by 0.06 eV per atom and volumes by 1.6% on average. Its competing phases and elements may have used any of our builds. Put on one zero, their energies agreed within 0.13 meV per atom in nine of ten, but about one magnetic run in fifty ended in another state."}, "notes": ["A learned potential took the relaxation's first steps, and DFT finished it. No distortion of lower symmetry was looked for, except any that an order of spins or orbitals brings, so the crystal may be unstable against one.", "The values with spin–orbit coupling rest on a further run, with no atom moved. All the others leave it out. In our tests on six compounds, our DFT code and VASP differed by 0.01 eV per atom on average in the coupling's effect on the formation energy.", "The hull is built from a list of measured and predicted phases of these elements, in the same method. Most of those were relaxed by a learned potential and then loosely by DFT, which in a few left the potential's cell as it was.", "In our tests the cohesive energies of 22 transition metals missed by 0.4 eV per atom on average, and a compound carries its elements' errors in proportion.", "The states at the Fermi level are averaged over about 0.1 eV.", "A label such as Sb1 counts that element's sites, in the structure's order.", "The formation energy is relative to fcc Ca, fcc Pt, fcc Au and rhombohedral Sb.", "Our list of phases has no other structure of this formula, so none was compared."], "structure": {"cell": {"a": 4.83, "b": 4.564, "c": 10.752, "beta": 90.99}, "sites": [["Ca", "2e", 0.1939, 0.25, 0.2459], ["Pt", "2e", 0.2503, 0.25, 0.6212], ["Au", "2e", 0.8157, 0.25, -0.0013], ["Sb", "2e", 0.3189, 0.25, 0.862], ["Sb", "2e", 0.7485, 0.25, 0.5086]], "relaxed_in": "r²SCAN", "before_relaxation": {"source": "a calculated one from the Open Quantum Materials Database", "space_group": "P2_1/m", "cell": {"a": 4.788, "b": 4.665, "c": 10.791, "beta": 91.82}, "sites": [["Ca", "2e", 0.2253, 0.25, 0.2472], ["Pt", "2e", 0.2567, 0.25, 0.6219], ["Au", "2e", 0.8102, 0.25, 0.0023], ["Sb", "2e", 0.3059, 0.25, 0.8621], ["Sb", "2e", 0.7499, 0.25, 0.5036]]}}, "values": {"formation_energy_eV_per_atom": -0.663, "energy_above_hull_meV_per_atom": 110, "cohesive_energy_eV_per_atom": 3.92, "band_gap_eV": 0.0, "states_at_fermi_level_per_eV_per_atom": 0.26, "unenhanced_sommerfeld_coefficient_mJ_per_K2_per_mol_of_atoms": 0.61, "density_g_per_cm3": 9.47, "volume_Å3_per_atom": 23.7, "magnetic_order": "none", "formation_energy_with_spin_orbit_eV_per_atom": -0.653, "band_gap_with_spin_orbit_eV": 0.0, "states_at_fermi_level_with_spin_orbit_per_eV_per_atom": 0.26, "dimensions_of_bonding": 3, "is_polar": false, "nearest_neighbours_Å": {"Pt–Sb": 2.6, "Au–Sb": 2.79, "Ca–Au": 3.2}, "neighbours": {"Ca": "3 Au (1 at 3.20 and 2 at 3.48 Å), 4 Pt (2 at 3.46 and 2 at 3.78 Å) and 8 Sb at 3.49 to 3.86 Å [1 more Sb at 4.18 Å]", "Pt": "5 Sb at 2.60 to 2.71 Å and 4 Ca (2 at 3.46 and 2 at 3.78 Å)", "Au": "4 Sb (1 at 2.79, 2 at 2.81 and 1 at 2.86 Å), 2 Au at 2.89 Å and 3 Ca (1 at 3.20 and 2 at 3.48 Å)", "Sb1": "1 Pt at 2.60 Å, 4 Au (1 at 2.79, 2 at 2.81 and 1 at 2.86 Å) and 4 Ca (2 at 3.49 and 2 at 3.55 Å) [1 more Ca at 4.18 Å]", "Sb2": "4 Pt (2 at 2.68, 1 at 2.69 and 1 at 2.71 Å), 4 Sb (2 at 3.32 and 2 at 3.34 Å) and 4 Ca (2 at 3.50, 1 at 3.58 and 1 at 3.86 Å)"}, "lowest_mixture_of_other_formulas": [{"formula": "PtSb2", "space_group": "Pa-3", "share_of_atoms": 0.35, "formation_energy_eV_per_atom": -0.53, "structure_is_from": "the Materials Project"}, {"formula": "CaPtSb", "space_group": "Pnma", "share_of_atoms": 0.25, "formation_energy_eV_per_atom": -1.086, "structure_is_from": "the Materials Project"}, {"formula": "CaAuSb", "space_group": "P6_3mc", "share_of_atoms": 0.25, "formation_energy_eV_per_atom": -0.924, "structure_is_from": "OQMD"}, {"formula": "Ca2Au7", "space_group": "Cmcm", "share_of_atoms": 0.15, "formation_energy_eV_per_atom": -0.571, "structure_is_by_analogy": true}], "energy_above_that_mixture_meV_per_atom": 110}, "notes_on_the_results": {"notes": ["No lower state came from starting with parallel or opposed spins."]}, "run_times": {"relaxation_and_ground_state": ["The learned potential PET-MAD, first guess at the structure, which DFT may not use (10 atoms): 16 s on 4 vCPUs (AMD EPYC).", "Our DFT code, r²SCAN single point, 3 runs (10 atoms): from 9 s (144 k-points, light settings) to 32 s (50 k-points, spin-polarised) on 4 vCPUs, summing to 69 s.", "Our DFT code, r²SCAN single point, 9 runs: from 9 s (10 atoms, 144 k-points, spin-polarised, light settings) to 35 s (20 atoms, 72 k-points, spin-polarised, light settings) on 16 vCPUs (Intel Xeon), summing to 2.5 min.", "Our DFT code, r²SCAN relaxation, 2 runs (10 atoms): 38 s (384 k-points, 7 steps) and 41 s (168 k-points, 10 steps) on 16 vCPUs (Intel Xeon).", "Our DFT code, r²SCAN single point with band energies (10 atoms, 196 k-points, bands at 266 k-points): 10 s on 16 vCPUs (AMD EPYC).", "Our DFT code, r²SCAN single point with density of states (10 atoms, 96 k-points, 768-point k-mesh for the density of states): 28 s on 16 vCPUs (Intel Xeon).", "Our DFT code, r²SCAN+SOC single point with density of states (10 atoms, 96 k-points, 768-point k-mesh for the density of states): 63 s on 16 vCPUs (AMD EPYC).", "Together these used 94 vCPU-minutes."]}}